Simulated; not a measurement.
{"formula": "MnAl2Sb2(PO4)6", "space_group": "R-3", "property": "effective masses", "method": {"name": "r²SCAN+U without spin–orbit coupling or phonons, as the bare bands' conductivity masses, averaged over each edge's carriers at 300 K", "program": "The DFT code and BoltzTraP2 26.3.1"}, "notes": ["A carrier's mass is the harmonic mean over directions.", "The distance to the next band is the least at one k-point, among the states within 0.1 eV of the edge.", "A density-of-states mass is that of one band with both spins which would hold as many carriers.", "The moments are held in their order, which a real crystal may have lost at 300 K. Another order, even of nearly the same energy, can halve or double a heavy mass.", "These masses can depend strongly on the U, and with the same U two codes differed by a quarter in one of our tests. Real carriers in such a crystal may hop as small polarons, which are left out.", "Coordinates of k are in the reciprocal axes of the conventional cell.", "The remaining notes are on the crystal's structure and ground state.", "In our tests on oxides of divalent Mn or Ni, the gap in r²SCAN with a U was mostly too narrow, by up to 1.8 eV.", "r²SCAN+U can choose the wrong magnetic order, or give one to a crystal that really has none."], "caution": "Some of these results are doubtful; see the notes after them.", "structure": {"cell": {"a": 8.32, "c": 21.22}, "sites": [["Mn", "3a", 0, 0, 0], ["Al", "6c", 0, 0, 0.1442], ["Sb", "6c", 0, 0, 0.3579], ["P", "18f", 0.0104, 0.2923, 0.7517], ["O", "18f", 0.0067, 0.1901, 0.8098], ["O", "18f", -0.0145, 0.8187, 0.9157], ["O", "18f", 0.069, 0.2222, 0.6926], ["O", "18f", 0.0734, 0.2174, 0.4106]], "relaxed_in": "r²SCAN+U (U = 1.7 eV on Mn)", "starting_structure": "a calculated one from the Materials Project"}, "values": {"electron_mass_mₑ": 1.1, "electron_masses_by_direction_mₑ": {"in the ab plane": 1.1, "along c": 1.1}, "electron_density_of_states_mass_mₑ": 0.77, "effective_density_of_conduction_states_at_300_K_per_cm3": 1.7e+19, "conduction_bottom_at": "Γ", "distance_to_the_next_conduction_band_of_its_spin_eV": 0.41, "distance_to_the_conduction_bottom_of_the_other_spin_eV": 0.03, "hole_mass_mₑ": 6.6, "hole_masses_by_direction_mₑ": {"in the ab plane": 7.5, "along c": 5.3}, "hole_density_of_states_mass_mₑ": 7.3, "effective_density_of_valence_states_at_300_K_per_cm3": 4.9e+20, "valence_top_at": "zone-boundary point k = (0.5, 0, 0.5)", "distance_to_the_next_valence_band_of_its_spin_eV": 0.0, "distance_to_the_valence_top_of_the_other_spin_eV": 0.32}, "ground_state": {"method": "r²SCAN+U", "program": "dft", "energy_above_hull_meV_per_atom": 0, "magnetic_order": "ferromagnetic", "kind_of_order_is_decided_in_this_method": false}, "notes_on_the_results": {"notes": ["The remaining notes are on the crystal's structure and ground state.", "The magnetic order is undecided, since the lowest states are too close to rank with confidence. The spins lie 8.3 Å or more apart and hardly couple, so they would be paramagnetic at all but the lowest temperatures."], "on_the_method": {"known_error": "We have no test on magnets or on bands as narrow as its holes', whose masses depend strongly on the functional and the U, and whose real carriers often hop as small polarons."}}, "run_times": {"this_property": ["r²SCAN+U single point with band energies, 5 runs (35 atoms, 128 k-points, spin-polarised): from 31 s (bands at 23 k-points) to 2.4 min (bands at 320 k-points) on 16 vCPUs (AMD EPYC), summing to 7.6 min.", "BoltzTraP2, band interpolation and Boltzmann transport (35 atoms, 14 bands, 265 irreducible k-points): 6 s on 4 vCPUs (Intel Xeon).", "Together these used 2.0 vCPU-hours."]}}